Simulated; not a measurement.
{"material": "amorphous SiO₂/largely crystalline HfO₂ with an oxide layer of 50% Ba and 50% Ga", "family": "dipole layers between amorphous silica and largely crystalline hafnia", "design": {"dopant": "Ga", "codopant": "Ba", "share": 50}, "added_cations_1e14_per_cm2": {"Ba": 3.63, "Ga": 3.63}, "method": "Learned potentials made this structure. NEP89 quenched the two films, and PET-MAD relaxed them, and then, with every mass set to 25 u, melted the middle of the stack at 5000 K, held it at 3200 K for 4.5 ps, cooled it to 1400 K in 9 ps and then to 100 K, and relaxed it. r²SCAN at 500 eV (PAW, Γ point, dipole correction) then relaxed it for up to 12 steps, towards 0.12 eV/Å. Atoms tagged 0 stayed where the potentials put them, and those tagged 2 moved as one body. The undoped stacks' and crystalline oxides' values were calculated beforehand in the DFT code, with the same PAW files. A threshold shift is the vacuum step of a blank, which is the same stack with a layer of HfO₂, less this stack's.", "check_against_measurements": "This method missed its check: for six elements, differences between mean shifts were 0.32 V off, where 0.25 was allowed and predicting no change gives 0.44. That supports a large change's direction, and not its size. The other quantities are unchecked. No measured shift was compared for Ba. No measured shift was compared for Ga.", "limits": "There is no silicon channel, gate metal or fixed charge, and the layer was put at the interface by hand. The potentials have no explicit long-range electrostatics. PET-MAD's energies favour large dipoles more than r²SCAN's do, so it probably exaggerates differences between layers. The slab's free faces can set its gap. The melt's height is fixed by an assumed volume for each oxide, which the added thickness mostly repeats.", "note": "This is one small glass. Its step scatters from glass to glass by 0.6 to 1.2 V, depending on the layer, so only the mean of many is a prediction. A state's shares are as the DFT code divides it among the atoms, and another division would give other shares.", "zero_of_the_shifts": "The blank only adds HfO₂ to HfO₂, which should shift nothing, yet its vacuum step lies 0.26 ± 0.05 V from that of the stack with no layer, for an unknown cause. So the zero of these shifts is unsure by about that much, and those from the blank were mostly more negative than the measured ones.", "threshold_shift_of_all_cells_V": {"mean": -0.695, "standard_error": 0.082, "cells": 128, "mean_from_the_stack_with_no_layer": -0.43}, "r2SCAN": {"vacuum_step_hafnia_less_silica_eV": -0.408, "slab_gap_eV": 4.268, "highest_filled_state_shares": {"O": 0.95, "Si": 0.0, "Hf": 0.05, "Ba": 0.0, "Ga": 0.0}, "lowest_empty_state_shares": {"O": 0.47, "Si": 0.0, "Hf": 0.53, "Ba": 0.0, "Ga": 0.0}, "threshold_shift_V": -0.958, "largest_force_left_eV_per_angstrom": 0.73, "dopants": {"Ba": {"effective_coordination_number": 6.37, "oxygen_bond_angstrom": 2.731, "share_of_its_oxygens_on_Si": 0.26, "share_of_its_oxygens_on_Hf": 0.81}, "Ga": {"effective_coordination_number": 4.15, "oxygen_bond_angstrom": 1.87, "share_of_its_oxygens_on_Si": 0.06, "share_of_its_oxygens_on_Hf": 0.88}}, "Si_O_Si_bridges": 45, "oxygens_on_one_Si": 6, "O_O_bonds": 0}, "structure_from_the_learned_potentials": {"cell_angstrom": [10.5, 10.5, 29.0], "elements": "O O O O O Si Si O Si Si Si Si O O O O O O Si O O O Si O Si Si O Si Si O O O O O O Si O O O O Si O O O O Si Si Si O O O Si Si Si O O O O O O O Si O O O Si O O Si Si O O Hf O O O Hf Hf O O O O Hf O O Hf O O Hf O Hf O O O Hf O O O O O Hf Hf O O O O O O O Hf O O O O O O O Hf Hf Hf Hf O O O O O Hf O O Hf Hf O O Hf Hf O O Hf Hf O Hf Hf O O O O Ba Ga O Ga Ba O Ga O Ga O O O O Ba Ba O", "tags": "000111011101001011000011101100111010001100010100101011000010011110001111122112112121112111222211122221122222211211121122211122222212112112111221111111111111111111", "positions_angstrom": [[0.65, 7.372, 8.558], [7.923, 1.244, 8.786], [8.606, 9.774, 5.774], [0.339, 5.396, 13.302], [2.697, 9.337, 10.64], [7.475, 7.135, 9.948], [7.054, 9.508, 6.216], [7.672, 6.277, 11.341], [8.494, 2.75, 9.135], [7.912, 7.1, 12.787], [3.577, 5.791, 7.148], [5.566, 8.442, 11.812], [9.646, 9.429, 8.081], [1.666, 3.479, 5.222], [6.475, 7.85, 12.999], [0.365, 2.667, 7.32], [10.386, 3.572, 15.159], [2.217, 6.531, 10.738], [6.63, 6.561, 6.952], [2.725, 1.775, 6.843], [2.504, 6.864, 6.549], [7.392, 6.573, 8.396], [4.572, 3.642, 12.065], [1.471, 1.24, 11.139], [7.468, 3.244, 11.983], [6.426, 0.661, 8.524], [5.678, 0.55, 9.915], [0.713, 2.685, 10.93], [10.016, 9.482, 6.513], [9.395, 3.806, 5.449], [9.965, 2.543, 9.865], [8.884, 7.87, 9.957], [5.404, 10.032, 12.202], [0.58, 0.2, 6.33], [4.55, 2.05, 11.647], [1.262, 1.297, 7.333], [8.175, 3.65, 7.762], [7.003, 2.709, 5.522], [7.714, 3.481, 10.382], [6.212, 8.129, 10.344], [0.353, 3.848, 6.173], [1.536, 0.612, 8.761], [5.041, 6.431, 7.24], [4.057, 4.591, 10.847], [3.737, 4.37, 6.403], [2.559, 7.9, 11.502], [5.783, 1.675, 5.832], [3.136, 2.977, 5.838], [7.112, 1.597, 12.057], [4.432, 2.27, 5.105], [0.538, 9.079, 14.87], [7.929, 3.869, 6.175], [2.688, 5.105, 10.142], [1.54, 10.419, 10.219], [6.676, 9.743, 7.789], [6.801, 7.912, 6.046], [5.627, 1.62, 7.466], [6.175, 0.134, 5.39], [2.843, 4.24, 15.683], [0.434, 5.36, 6.79], [0.163, 8.031, 6.096], [10.15, 8.474, 9.249], [0.259, 9.449, 10.376], [6.121, 4.031, 12.376], [4.109, 7.79, 12.034], [0.928, 6.899, 7.002], [2.892, 5.455, 8.58], [7.207, 5.324, 6.065], [5.706, 0.951, 11.475], [10.189, 3.961, 13.556], [1.61, 3.907, 10.354], [1.614, 8.013, 12.777], [1.276, 3.904, 16.803], [1.42, 0.175, 21.882], [10.164, 8.28, 23.893], [0.245, 5.084, 17.967], [7.302, 3.993, 20.294], [3.168, 1.592, 22.366], [10.152, 7.039, 15.976], [9.49, 9.334, 18.772], [6.669, 0.222, 23.837], [2.259, 1.366, 14.756], [10.166, 6.84, 22.369], [5.016, 3.765, 16.993], [6.814, 1.801, 20.248], [8.38, 0.628, 19.29], [4.916, 7.955, 22.079], [3.185, 7.149, 16.016], [0.247, 8.719, 16.868], [3.554, 1.61, 20.17], [4.917, 9.428, 23.468], [8.428, 5.426, 21.883], [3.167, 0.222, 23.839], [8.414, 7.952, 22.081], [5.099, 0.151, 19.8], [3.828, 9.262, 19.44], [8.267, 4.04, 18.799], [6.663, 8.281, 23.895], [4.916, 2.706, 22.076], [6.668, 5.471, 23.838], [4.917, 4.177, 23.466], [1.279, 6.011, 19.434], [7.743, 7.448, 17.659], [10.17, 5.471, 23.843], [3.167, 5.473, 23.84], [3.168, 8.282, 23.893], [8.428, 0.175, 21.883], [1.419, 5.425, 21.884], [10.169, 0.22, 23.84], [10.444, 7.277, 13.966], [6.034, 6.461, 15.608], [8.417, 2.703, 22.08], [2.018, 2.173, 17.544], [10.003, 6.836, 20.179], [10.357, 0.294, 16.697], [1.416, 7.953, 22.082], [9.916, 1.49, 20.188], [4.42, 5.578, 16.308], [3.165, 6.842, 22.368], [6.664, 6.842, 22.369], [1.417, 9.427, 23.468], [3.167, 6.567, 20.246], [6.96, 9.569, 19.679], [5.06, 1.494, 15.1], [4.922, 0.179, 21.882], [10.169, 3.03, 23.89], [8.417, 9.426, 23.468], [6.665, 3.032, 23.892], [1.42, 2.703, 22.079], [1.419, 4.176, 23.468], [8.235, 7.867, 19.476], [3.169, 3.031, 23.892], [5.131, 9.158, 16.82], [4.006, 3.002, 18.551], [6.666, 1.593, 22.367], [2.241, 9.665, 16.912], [4.89, 1.136, 18.043], [8.42, 4.177, 23.467], [3.485, 8.189, 17.755], [2.626, 4.512, 18.509], [6.083, 0.524, 16.48], [10.168, 1.59, 22.366], [4.918, 5.428, 21.882], [1.483, 7.676, 18.312], [8.588, 3.577, 13.115], [5.361, 4.115, 19.628], [1.423, 0.131, 19.428], [6.642, 8.07, 16.27], [0.347, 2.906, 12.49], [3.612, 2.64, 14.8], [3.272, 9.347, 14.372], [4.716, 6.55, 18.074], [1.552, 0.828, 16.316], [3.706, 3.775, 13.378], [4.88, 5.924, 19.843], [9.083, 8.271, 12.795], [7.301, 9.628, 15.511], [8.455, 6.239, 14.008], [7.652, 1.163, 17.528], [9.254, 0.272, 14.143], [8.275, 5.072, 16.43], [6.708, 6.47, 20.242]]}, "structure_after_r2SCAN": {"cell_angstrom": [10.5, 10.5, 29.0], "elements": "O O O O O Si Si O Si Si Si Si O O O O O O Si O O O Si O Si Si O Si Si O O O O O O Si O O O O Si O O O O Si Si Si O O O Si Si Si O O O O O O O Si O O O Si O O Si Si O O Hf O O O Hf Hf O O O O Hf O O Hf O O Hf O Hf O O O Hf O O O O O Hf Hf O O O O O O O Hf O O O O O O O Hf Hf Hf Hf O O O O O Hf O O Hf Hf O O Hf Hf O O Hf Hf O Hf Hf O O O O Ba Ga O Ga Ba O Ga O Ga O O O O Ba Ba O", "tags": "000111011101001011000011101100111010001100010100101011000010011110001111122112112121112111222211122221122222211211121122211122222212112112111221111111111111111111", "positions_angstrom": [[0.65, 7.372, 8.558], [7.923, 1.244, 8.786], [8.606, 9.774, 5.774], [0.093, 5.479, 13.0], [2.669, 9.36, 10.609], [7.431, 7.185, 9.908], [7.054, 9.508, 6.216], [7.497, 6.265, 11.247], [8.44, 2.762, 9.128], [7.772, 7.046, 12.701], [3.577, 5.791, 7.148], [5.508, 8.497, 11.715], [9.646, 9.429, 8.081], [1.666, 3.479, 5.222], [6.441, 7.975, 12.907], [0.365, 2.667, 7.32], [9.96, 3.772, 15.031], [2.102, 6.545, 10.682], [6.63, 6.561, 6.952], [2.725, 1.775, 6.843], [2.504, 6.864, 6.549], [7.392, 6.573, 8.396], [4.437, 3.74, 12.225], [1.375, 1.246, 11.145], [7.306, 3.272, 11.851], [6.426, 0.661, 8.524], [5.532, 0.731, 9.857], [0.641, 2.715, 10.953], [10.016, 9.482, 6.513], [9.395, 3.806, 5.449], [9.866, 2.574, 9.92], [8.878, 7.84, 9.946], [5.241, 10.077, 12.094], [0.58, 0.2, 6.33], [4.336, 2.106, 11.867], [1.262, 1.297, 7.333], [8.175, 3.65, 7.762], [7.003, 2.709, 5.522], [7.528, 3.495, 10.257], [6.218, 8.259, 10.256], [0.353, 3.848, 6.173], [1.536, 0.612, 8.761], [5.041, 6.431, 7.24], [3.889, 4.599, 10.958], [3.737, 4.37, 6.403], [2.55, 7.892, 11.432], [5.783, 1.675, 5.832], [3.136, 2.977, 5.838], [6.932, 1.638, 11.966], [4.432, 2.27, 5.105], [0.352, 9.333, 14.468], [7.929, 3.869, 6.175], [2.597, 5.109, 10.134], [1.498, 10.434, 10.219], [6.676, 9.743, 7.789], [6.801, 7.912, 6.046], [5.627, 1.62, 7.466], [6.175, 0.134, 5.39], [1.92, 5.128, 15.427], [0.434, 5.36, 6.79], [0.163, 8.031, 6.096], [10.136, 8.459, 9.246], [0.228, 9.448, 10.372], [6.017, 4.086, 12.316], [4.109, 7.728, 11.871], [0.928, 6.899, 7.002], [2.892, 5.455, 8.58], [7.207, 5.324, 6.065], [5.493, 1.043, 11.442], [9.983, 4.06, 13.416], [1.519, 3.9, 10.268], [1.639, 8.039, 12.718], [0.682, 4.354, 16.653], [0.65, 0.62, 21.684], [9.394, 8.725, 23.694], [-0.451, 5.522, 17.756], [6.54, 4.47, 20.124], [2.398, 2.037, 22.167], [9.857, 7.316, 15.648], [8.745, 9.828, 18.919], [5.899, 0.667, 23.638], [2.216, 1.776, 14.765], [9.396, 7.285, 22.17], [3.989, 3.96, 16.534], [6.022, 2.206, 20.092], [7.689, 1.031, 19.339], [4.146, 8.4, 21.88], [2.672, 7.733, 15.709], [-0.007, 9.038, 16.388], [2.79, 2.009, 19.949], [4.147, 9.873, 23.269], [7.658, 5.871, 21.684], [2.397, 0.667, 23.64], [7.644, 8.397, 21.882], [4.416, 0.531, 19.62], [3.107, 9.669, 19.27], [7.574, 4.45, 18.69], [5.893, 8.726, 23.697], [4.146, 3.151, 21.877], [5.898, 5.916, 23.639], [4.147, 4.622, 23.267], [0.574, 6.405, 19.238], [7.25, 7.733, 17.499], [9.4, 5.916, 23.644], [2.397, 5.918, 23.642], [2.398, 8.727, 23.694], [7.658, 0.62, 21.684], [0.649, 5.87, 21.685], [9.399, 0.665, 23.642], [10.431, 7.358, 13.742], [5.483, 6.761, 15.398], [7.647, 3.148, 21.882], [1.401, 2.555, 17.341], [9.304, 7.246, 19.996], [9.907, 0.514, 16.277], [0.646, 8.398, 21.883], [9.252, 1.96, 20.061], [3.691, 6.032, 15.911], [2.395, 7.287, 22.169], [5.894, 7.287, 22.17], [0.647, 9.872, 23.269], [2.454, 7.003, 20.038], [6.17, 9.937, 19.511], [5.051, 1.712, 14.949], [4.152, 0.624, 21.684], [9.399, 3.476, 23.691], [7.647, 9.871, 23.269], [5.895, 3.477, 23.693], [0.65, 3.148, 21.88], [0.649, 4.622, 23.269], [7.575, 8.274, 19.323], [2.399, 3.476, 23.694], [4.68, 9.426, 16.77], [3.227, 3.293, 18.41], [5.896, 2.038, 22.168], [1.829, 10.085, 16.69], [4.323, 1.514, 17.851], [7.65, 4.622, 23.268], [2.952, 8.575, 17.605], [1.873, 4.824, 18.488], [5.738, 0.744, 16.473], [9.398, 2.035, 22.167], [4.148, 5.872, 21.683], [0.913, 8.038, 18.049], [8.495, 3.535, 12.87], [4.635, 4.49, 19.309], [0.668, 0.438, 19.222], [6.119, 8.309, 16.142], [0.336, 2.972, 12.512], [3.622, 2.927, 15.047], [3.052, 9.825, 14.161], [3.934, 6.775, 17.792], [1.093, 1.24, 16.068], [3.774, 4.119, 13.642], [4.11, 6.264, 19.63], [8.974, 8.184, 12.644], [6.878, 9.83, 15.426], [8.191, 6.112, 13.88], [7.211, 1.527, 17.489], [8.672, 0.241, 13.831], [7.747, 5.347, 16.266], [5.931, 6.839, 20.034]]}, "run_times": ["melt and quench of 2 cells with the learned potential PET-MAD, 64 runs (162 atoms): 2,363 to 5,085 s each on 4 vCPUs (AMD EPYC, Intel Xeon).", "r²SCAN relaxation, 128 runs (162 atoms): 105 to 721 s each on 16 vCPUs (AMD EPYC, Intel Xeon).", "HSE06 single point, 4 runs (162 atoms): 420 to 1,134 s each on 16 vCPUs (AMD EPYC, Intel Xeon)."]}